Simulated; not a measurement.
{"formula": "La2NpN4", "space_group": "Pbam", "property": "magnetic ground state among collinear orders", "method": {"name": "r²SCAN", "program": "dft", "known_error": "On compounds of Ce, Yb and the actinides in our tests, it told rightly whether a magnet has a net moment or is an antiferromagnet in 29 of 41, and gave moments to 30 of 43 that have no magnetic order."}, "notes": ["The moments are spins alone, and a site's is that within a sphere whose radius is about 0.4 of its atom's shortest bond.", "A label such as N2 counts that element's sites, in the structure's order.", "The values with spin–orbit coupling rest on a further run, with no atom moved and the spins started along c. All the others leave it out. A small change in an actinide's spin doesn't show that the coupling matters little.", "A partly filled 5f shell has several states in r²SCAN, and a calculation can end in one that is up to 0.1 eV per atom above the lowest, with another gap and another ranking of the magnetic orders.", "The moments on neptunium are the spins alone, without the orbital moment, which opposes the spin and is usually as large or larger. The real moments on neptunium, and their order, may be quite different, or they may vanish.", "r²SCAN puts the filled 5f levels of neptunium too high and the empty ones too low, so the real gap may be much wider than r²SCAN's.", "With spin–orbit coupling a gap in r²SCAN is usually too narrow, so it needn't be nearer the real one than the gap without."], "caution": "Some of these results are doubtful; see the notes after them.", "structure": {"cell": {"a": 6.108, "b": 10.164, "c": 3.614}, "sites": [["La", "4g", 0.0653, 0.3229, 0], ["Np", "2b", 0, 0, 0.5], ["N", "4g", 0.2193, 0.0461, 0], ["N", "4h", 0.1335, 0.8181, 0.5]], "relaxed_in": "r²SCAN", "starting_structure": "a calculated one from the Alexandria database"}, "values": {"magnetic_order": "antiferromagnetic", "kind_of_order_is_decided_in_this_method": true, "net_moment_μB_per_formula_unit": 0.0, "site_moments_μB": {"Np": [1.04, -1.04], "N2": [0.05, -0.05]}, "with_spin_orbit": {"sizes_of_spin_moments_μB": {"Np": 0.95}}, "without_it_on_the_same_k_points": {"sizes_of_spin_moments_μB": {"Np": 1.04}}, "list_of_orders": [{"order": "the ground state's order (spins opposed in all of the Np–Np pairs at 3.61 Å, none at 5.93 Å and none at 6.11 Å)", "energy_meV_per_magnetic_atom": -8.4}, {"order": "spins opposed in all of the Np–Np pairs at 3.61 Å, half at 5.93 Å and all at 6.11 Å", "energy_meV_per_magnetic_atom": -6.6}, {"order": "spins opposed in all of the Np–Np pairs at 3.61 Å, half at 5.93 Å and none at 6.11 Å", "energy_meV_per_magnetic_atom": -5.9}, {"order": "spins opposed in all of the Np–Np pairs at 3.61 Å, all at 5.93 Å and none at 6.11 Å", "energy_meV_per_magnetic_atom": -3.4}, {"order": "parallel spins", "energy_meV_per_magnetic_atom": 0}]}, "ground_state": {"method": "r²SCAN", "program": "dft", "energy_above_hull_meV_per_atom": 0}, "notes_on_the_results": {"notes": ["By their coarse meshes of k-points, the list's energies can be several meV off.", "Spins are opposed in all of the Np–Np pairs at 3.61 Å. The spins form alternating (001) layers, 3.6 Å apart.", "This is the lowest state found from nine collinear starts. The list's distances and energies, per Np, are from rougher runs with fewer k-points, on the structure relaxed from parallel spins. With the full k-points, and relaxed only where that promised a gain, this state lies 8.4 meV per Np below parallel spins. Relaxing this order promised next to no gain, so its structure is the one to which the parallel start relaxed. The list leaves out further states, from −0.2 up."]}}